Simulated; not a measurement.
{"formula": "LaPd6Si4", "space_group": "P-6m2", "property": "Bader charges", "method": {"name": "r²SCAN, with Bader's analysis of the density", "program": "our DFT code", "known_error": "In our tests on over 100 crystals, our DFT code's and VASP's mean charges of an element differed by 0.01 e in the median, and by about 0.3 e at most, in perchlorates, where our DFT code's match a calculation with all the electrons."}, "notes": ["Sites are numbered by element in the order of the structure's list, and are given only where an element's atoms differ by 0.05 e or more.", "A Bader charge is not an oxidation state: in a salt it's usually smaller, and in an alloy it also counts how the atoms share the space.", "Our own script averages the atoms' charges, and gives any maximum of the density on a bond between two like atoms of a non-metal or metalloid to those atoms.", "Electrons between the atoms, as in an electride, count as an atom's unless the density has a maximum there."], "structure": {"cell": {"a": 7.074, "c": 4}, "sites": [["La", "1a", 0, 0, 0], ["Pd", "3j", 0.5335, 0.4665, 0], ["Pd", "3k", 0.2001, 0.7999, 0.5], ["Si", "1c", "1/3", "2/3", 0], ["Si", "3k", 0.7993, 0.2007, 0.5]], "relaxed_in": "r²SCAN", "starting_structure": "a calculated one from the Alexandria database"}, "values": {"mean_charges_e": {"La": 1.59, "Pd": -0.54, "Si": 0.42}, "charges_of_unlike_sites_e": {"Pd1": -0.5, "Pd2": -0.59, "Si1": 0.65, "Si2": 0.34}, "mean_basin_volumes_Å3": {"La": 19.9, "Pd": 17.0, "Si": 12.9}}, "ground_state": {"method": "r²SCAN", "program": "our DFT code", "energy_above_hull_meV_per_atom": 19, "magnetic_order": "none"}, "run_times": {"this_property": ["Our DFT code, r²SCAN single point with Bader charges (11 atoms, 637 k-points): 42 s on 4 vCPUs (AMD EPYC)."]}}